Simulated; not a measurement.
{"formula": "Ta", "space_group": "Pm-3n", "property": "optical response and colour of a metal", "method": {"name": "r²SCAN", "program": "dft", "known_error": "In our tests on 21 metals, its reflectance near 633 nm missed the measured one by 4 percentage points in the median, but by 19 to 28 in copper, TiN and AuAl₂, and in an earlier test by 38 in VN."}, "notes": ["The spectrum is that of independent particles, without local fields or spin–orbit coupling. The free electrons' damping isn't calculated, but taken as 0.1 eV. The transitions between bands are smeared by 0.1 eV, and their lifetimes, which would smooth peaks and dips, are left out.", "A reflectance is a flat surface's at normal incidence, and the colour is that of its mirror reflection in daylight. They and ε are means over polarisations. The film is free-standing and has that mean ε, and the sunlight is AM1.5G. The sphere is far smaller than the wavelength, and a value for a range is a mean over photon energy. The dip is the lowest clear local minimum from 390 to 750 nm, and its place is only rough.", "The lowest plasmon is taken as the first energy at which ε₁ rises through zero with an ε₂ under 2, or under 5 if that zero is sharp. The strongest peak of energy loss can lie far higher. Over 8 eV ε₁ often grazes zero, so the plasmon can be many eV wide, and another zero could have counted. Its energy hasn't been tested against measurement."], "caution": "The crystal's structure or ground state is in some doubt; see the notes after the results.", "values": {"unscreened_plasma_energy_of_free_electrons_eV": 2.55, "lowest_plasmon_eV": 21.75, "interband_onset_eV": null, "reflectance_percent": {"450 nm": 51, "550 nm": 58, "633 nm": 60, "650 nm": 62}, "permittivity_at_633_nm": {"ε1": -4.9, "ε2": 23}, "dip_in_reflectance": {"wavelength_nm": 440, "reflectance_percent": 51}, "interband_ε2": {"0.5 eV": 140, "0.75 eV": 77, "1 eV": 51, "1.25 eV": 46, "1.5 eV": 39, "2 eV": 23, "3 eV": 18, "5 eV": 10}, "plasmonic_quality_−ε1/ε2_at_633_nm": 0.21, "colour_CIELAB": {"L*": 81, "a*": 0, "b*": 5, "C*": 5}, "sunlight_absorbed_by_an_opaque_piece_percent": 37, "daylight_through_a_10_nm_film_percent": 20, "absorption_of_a_small_sphere_in_water_um2_per_um3": {"400 to 700 nm": 13, "700 to 1350 nm": 3.6}, "mean_interband_ε2_from_800_to_2500_nm": 62}, "measured": ["Measured on Ta (Im-3m): plasma energy 7.2 eV (295 K, Drude fit)."], "structure": {"cell": {"a": 5.289}, "sites": [["Ta", "2a", 0, 0, 0], ["Ta", "6c", 0.25, 0, 0.5]], "relaxed_in": "r²SCAN", "starting_structure": "a calculated one from the Open Quantum Materials Database"}, "ground_state": {"method": "r²SCAN", "program": "dft", "energy_above_hull_meV_per_atom": 26, "magnetic_order": "none"}, "notes_on_the_results": {"notes": ["The mean ε₁ first rises through zero at 0.12 eV, but with an ε₂ of 435 that is too damped to count as a plasmon. The lowest zero that is sharp, or has little loss, is the plasmon at 21.75 eV.", "Up to 8 eV, the mean ε₂ of the transitions between bands has a local peak of 12 at 6.1 eV. It is already over 1 at 0.3 eV, the lowest energy that is looked at, so no onset is given. A clear window, in which it stays under 1 just above the plasmon, is looked for only where the plasmon lies under 5 eV.", "The absorption of a small sphere of it in water has no strong, clear peak between 0.5 and 5 eV, but rises to 46 μm² per μm³ by 5 eV. The sphere's plasmon needs ε₁ near −3.5 and a small ε₂.", "The remaining notes are on the crystal's structure and ground state.", "The crystal lies 26 meV per atom above another structure of this formula, a measured one (COD 2105715) in space group P-42_1m."]}, "run_times": {"this_property": ["r²SCAN single point with independent-particle optics (8 atoms, 500 k-points, 84 empty bands): 4.0 min on 4 vCPUs (AMD EPYC)."]}}